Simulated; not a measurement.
{"formula": "HgFeBrF4", "space_group": "C2/m", "property": "band gap", "method": {"name": "HSE06, without phonons or spin–orbit coupling, but for the values that name the coupling", "program": "dft", "known_error": "In our tests on 44 magnetic insulators of 3d metals, HSE06 missed the measured gap, mostly an edge of absorption, by 0.7 eV on average, and was usually too wide."}, "notes": ["Excitations within a partly filled d shell can absorb light far below this gap.", "That is with the moments along c, and is only an estimate, since a magnet's band edges may be other states in the two methods.", "Coordinates of k are in the reciprocal axes of the conventional cell.", "The remaining notes are on the crystal's structure and ground state.", "r²SCAN+U+rVV10 can choose the wrong magnetic order, or give one to a crystal that really has none."], "values": {"band_gap_eV": 3.06, "gap_type": "indirect", "valence_top_at": "zone-boundary point k = (1, 0, 0)", "conduction_bottom_at": "zone-boundary point k = (1, 0, −0.5)", "least_direct_gap_eV": 3.1, "least_direct_gap_at": "Γ", "band_gap_with_spin_orbit_eV": 3.02, "sizes_of_the_largest_moments_within_atomic_spheres_μB": {"Fe": 3.93, "F": 0.16}}, "structure": {"cell": {"a": 11.134, "b": 7.687, "c": 7.257, "beta": 122.23}, "sites": [["Hg", "4i", 0.2055, 0, 0.1556], ["Fe", "4i", 0.3723, 0, 0.7535], ["Br", "4i", 0.0333, 0, 0.7617], ["F", "4i", 0.3723, 0, 0.4933], ["F", "4i", 0.4242, 0, 0.0746], ["F", "8j", 0.2239, 0.299, 0.2864]], "relaxed_in": "r²SCAN+U+rVV10 (U = 2.5 eV on Fe)", "starting_structure": "a calculated one from the Alexandria database"}, "ground_state": {"method": "r²SCAN+U+rVV10", "program": "dft", "energy_above_hull_meV_per_atom": 133, "band_gap_eV": 2.25, "band_gap_with_spin_orbit_eV": 2.21, "magnetic_order": "antiferromagnetic"}, "notes_on_the_results": {"notes": ["The gap with spin–orbit coupling is HSE06's, less the 0.04 eV that the coupling takes from the gap in r²SCAN+U+rVV10 on this structure."]}, "run_times": {"this_property": ["HSE06 single point with band energies (14 atoms, 3×3×3 k-mesh, bands at 5 k-points, spin-polarised): 77 s on 16 vCPUs (Intel Xeon)."]}}